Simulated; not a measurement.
{"step": "CH3NC(CH3)O* → CH3C(O)NCH2* + H*", "face": "Ru(0001)", "about": "Part of a network of reactions for the thermal atomic layer deposition of Ru on itself. The slab was cut from the crystal at rev-vdW-DF2's lattice (a = 2.711, c = 4.276 Å), and is 6.4 Å thick, with its lowest 50% of atoms held. In rev-vdW-DF2's tests of this slab with Cl, CO and an adatom, a finer k-mesh than the energies' moved an energy of adsorption by up to 0.01 eV (0.5%), a wider cell (where the site was the same) by 0.01 eV (0.6%), and more held layers by 0.07 eV (3.3%), where the percentages are of those energies' mean size.", "method": "Plane-wave PAW DFT in our DFT code. rev-vdW-DF2 made the structures and vibrations, from starts that learned potentials proposed, and r²SCAN+rVV10, optB88-vdW and RPBE are single points on those structures. optB88-vdW is close kin to rev-vdW-DF2, so their agreement shows little, and RPBE has no dispersion, so it binds large fragments too weakly. A star marks what is adsorbed. Each fragment is alone in its cell on a clean face, where a film that grows is crowded and rough. Energies are electronic, with no zero-point energy unless they say so. The slab is Ru64, with its lowest 32 atoms held, in a cell of 1.02 nm² by 25 Å, with a dipole correction. Its k-mesh is 2×2 shifted for structures and 3×3 shifted for energies, which are extrapolated from a Gaussian smearing of 0.2 eV. Each energy had a search for lower electronic states. rev-vdW-DF2's also tested for a magnet, and the other methods have spin only where it found one. Wavenumbers are with the slab held still, so by the reduced mass the stretch of a bond to one of its atoms is too low, by up to about half where that atom is much the lighter. Reactants and products are each at their lowest found, and apart, from runs that aren't among those timed here. Atoms count as bonded within 1.22 times the sum of their covalent radii plus 0.1 Å, and hollows of different stacking aren't told apart.", "search": "The learned potential PET-MAD began 18 scans and 40 guesses with the bonds half made, and refined the lowest, which it also tried at 24 other places. Another learned potential climbed from 32 copies of the lowest tops. DFT tried 1 of the lowest paths, and a lower one may exist. Moves between sites and conformers are taken to be faster than the step. One calculator jumped between all these structures, which is the likely cause of any warning on its trajectory's energy.", "known_errors": ["Against 15 barriers of small molecules on Ru, Rh, Ir and NiAl, derived from measurements (three are those of functionals that match molecular beams, one of them RPBE), the mean absolute error was 0.41 eV (46% of the mean size) in rev-vdW-DF2, 0.50 (55%) in r²SCAN+rVV10, 0.35 (39%) in optB88-vdW and 0.16 (18%) in RPBE. On average rev-vdW-DF2 put the 7 from the gas 0.56 eV (77%) too low, the 5 splittings on the surface 0.29 eV (31%) too low and the 3 recombinations 0.28 eV (22%) too high. In rev-vdW-DF2, 29 differences between them of over 0.2 eV (0.87 on average) were 58% off, and 86% had the right sign. So rev-vdW-DF2 missed our pass mark (0.2 eV and 25%, with differences under 50% off and 85% right in sign). RPBE met it. Trends between faces are barely tested. No measured case had a halogen, a precursor or a large ligand, or was on Mo or a silicide.", "A random 162 steps were searched again on PET-MAD alone, about three times as hard and from another seed. In rev-vdW-DF2 its top was over 0.1 eV lower (about 14% of a typical barrier) in 24, and that much higher in 11. Only 10 of the lower ones were converged saddles that lead to the products, and those were at most 0.5 eV lower.", "As a test of the program alone, VASP made r²SCAN+rVV10 single points on the same structures for 1099 steps of smaller fragments without spin. Its barriers differed from our DFT code's by a mean 0.004 eV (0.6% of their mean size), and by at most 0.03."], "outcome": "The top is a saddle that was converged on DFT's forces, with a negative curvature along its mode. DFT relaxations from its two sides gave the structures before and after it. Those could stop at 0.05 eV/Å, so either may be a shelf and no true minimum.", "top_above_the_reactants_eV": {"rev-vdW-DF2": 0.51, "r²SCAN+rVV10": 0.54, "optB88-vdW": 0.61, "RPBE": 0.63, "range": "0.12 eV, 21% of their mean size (0.10 eV without RPBE)"}, "reaction_energy_eV": {"rev-vdW-DF2": -0.33, "r²SCAN+rVV10": -0.34, "optB88-vdW": -0.24, "RPBE": -0.19, "range": "0.15 eV, 55% of their mean size (0.10 eV without RPBE)", "signs": "agree"}, "rates": {"about": "By transition-state theory, at kT/h over the highest in free energy of the top and the two sides, with no tunnelling, diffusion or count of equivalent paths. Where two fragments meet, a constant is per site, and is to be multiplied by both coverages. The adsorbate's atoms vibrate harmonically on a rigid slab, with imaginary modes and those under 50 cm⁻¹ raised to that, which understates the entropy of what is loosely bound.", "°C": [200, 300, 400], "forward": {"rev-vdW-DF2_zero_point_change_to_the_top_eV": -0.15, "rev-vdW-DF2_prefactor_over_the_top_at_300_°C_per_s": "3.5e+12", "log10_rate_constant_per_s": {"rev-vdW-DF2": [8.7, 9.4, 9.9], "r²SCAN+rVV10": [8.4, 9.2, 9.7], "optB88-vdW": [7.6, 8.5, 9.2], "RPBE": [7.5, 8.4, 9.1], "range": [1.2, 1.0, 0.8], "range_without_RPBE": [1.1, 0.9, 0.7]}}, "backward": {"rev-vdW-DF2_zero_point_change_to_the_top_eV": -0.01, "rev-vdW-DF2_prefactor_over_the_top_at_300_°C_per_s": "1.4e+13", "log10_rate_constant_per_s": {"rev-vdW-DF2": [4.2, 5.8, 7.0], "r²SCAN+rVV10": [3.8, 5.5, 6.7], "optB88-vdW": [4.1, 5.8, 6.9], "RPBE": [4.5, 6.0, 7.1], "range": [0.7, 0.5, 0.4], "range_without_RPBE": [0.4, 0.3, 0.3]}}}, "in_rev-vdW-DF2": {"apart": {"CH3NC(CH3)O*": "N to 2 Ru; O to 1 Ru", "CH3C(O)NCH2*": "C to 1 Ru; N to 2 Ru; O to 1 Ru", "H*": "H to 3 Ru"}, "along_the_path": {"before": {"eV_against_the_top_on_the_structures_mesh": -0.49, "parting_C1–H2_Å": 1.11, "bonded": "N to 2 Ru; O to 1 Ru"}, "top": {"eV_against_the_top_on_the_structures_mesh": 0.0, "parting_C1–H2_Å": 1.51, "bonded": "C to 1 Ru; H to 1 Ru; N to 2 Ru; O to 1 Ru"}, "after": {"eV_against_the_top_on_the_structures_mesh": -0.68, "parting_C1–H2_Å": 2.54, "bonded": "C to 1 Ru; H to 3 Ru; N to 2 Ru; O to 1 Ru"}}, "at_the_top": {"bonds_to_the_slab_Å": {"C1–Ru(s)": [2.28], "H2–Ru(s)": [1.67], "N5–Ru(s)": [2.17, 2.2], "O11–Ru(s)": [2.14]}, "own_bonds_Å": {"C1–N5": 1.46, "N5–C6": 1.37, "C6–C7": 1.5, "C6–O11": 1.26}, "bader_charge_e": -0.55, "bader_charges_e": {"C1": 0.18, "N5": -1.08, "C6": 1.25, "C7": 0.02, "O11": -1.11}, "work_function_eV": {"clean": 5.3, "with_it": 4.16}, "d_band_centre_of_the_bonded_atoms_when_clean_eV": -1.46, "largest_move_of_a_slab_atom_Å": 0.08, "wavenumbers_cm-1": "924i 44 140 147 154 176 227 252 277 303 478 537 585 594 776 844 983 1004 1064 1113 1191 1285 1345 1397 1405 1424 1498 1859 2909 2947 2980 3004 3071", "structure_Å": "C1 0.00 0.00 2.20; H2 -0.79 1.09 1.52; H3 -0.77 0.15 2.98; H4 0.97 0.34 2.58; N5 0.01 -1.39 1.74; C6 -0.03 -2.45 2.60; C7 -0.09 -2.22 4.08; H8 0.72 -1.55 4.41; H9 -1.04 -1.74 4.35; H10 -0.01 -3.18 4.60; O11 -0.01 -3.63 2.16; Ru(s) 0.01 0.83 0.08; Ru(s) 1.33 -1.52 0.01; Ru(s) -1.34 -1.53 0.01; Ru(s) 0.00 -3.89 0.03"}}, "run_times": ["a search for a fragment's poses with the learned potential PET-MAD (75 atoms): 266 s on 16 vCPUs (AMD EPYC).", "a search for a step's saddles with the learned potential PET-MAD (75 atoms): 968 s on 16 vCPUs (AMD EPYC).", "rev-vdW-DF2 search for a saddle and its ends in our DFT code, with the learned potential PET-MAD choosing the steps (75 atoms): 468 s on 16 vCPUs (AMD EPYC).", "rev-vdW-DF2 relaxation of a slab in our DFT code (64 atoms): 29 s on 16 vCPUs (AMD EPYC).", "rev-vdW-DF2 single point on a slab in our DFT code, with a search for lower electronic states, 3 runs (64 to 75 atoms): 18 to 385 s each on 16 vCPUs (AMD EPYC).", "r²SCAN+rVV10 single point on a slab in our DFT code, with a search for lower electronic states, 2 runs (64 to 75 atoms): 115 to 219 s each on 16 vCPUs (AMD EPYC).", "optB88-vdW single point on a slab in our DFT code, with a search for lower electronic states, 2 runs (64 to 75 atoms): 35 to 64 s each on 16 vCPUs (AMD EPYC).", "RPBE single point on a slab in our DFT code, with a search for lower electronic states, 2 runs (64 to 75 atoms): 31 to 78 s each on 16 vCPUs (AMD EPYC).", "searches for saddles and their ends with a learned potential, and not DFT (75 atoms): 18 s on one shared H100.", "rev-vdW-DF2 force constants of an adsorbate by finite differences in our DFT code, 2 runs (75 atoms): 548 to 555 s each on 16 vCPUs (AMD EPYC)."]}